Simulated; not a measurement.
{"formula": "CsLaIn2Cl6", "space_group": "R3", "property": "Bader charges", "method": {"name": "r²SCAN+rVV10, with Bader's analysis of the density", "program": "our DFT code", "known_error": "In our tests on over 100 crystals, our DFT code's and VASP's mean charges of an element differed by 0.01 e in the median, and by about 0.3 e at most, in perchlorates, where our DFT code's match a calculation with all the electrons."}, "notes": ["A Bader charge is not an oxidation state: in a salt it's usually smaller, and in an alloy it also counts how the atoms share the space.", "Our own script averages the atoms' charges, and gives any maximum of the density on a bond between two like atoms of a non-metal or metalloid to those atoms.", "The remaining notes are on the crystal's structure and ground state.", "The gap of a halide in r²SCAN+rVV10 is typically 25 to 35% too narrow, by our tests."], "caution": "The crystal's structure or ground state is in some doubt; see the notes after the results.", "structure": {"cell": {"a": 8.15, "c": 17.803}, "sites": [["Cs", "3a", 0, 0, 0], ["La", "3a", 0, 0, 0.4604], ["In", "3a", 0, 0, 0.2333], ["In", "3a", 0, 0, 0.7529], ["Cl", "9b", -0.0002, 0.5999, 0.1957], ["Cl", "9b", 0.0368, 0.2673, 0.3507]], "relaxed_in": "r²SCAN+rVV10", "starting_structure": "a calculated one from the Alexandria database"}, "values": {"mean_charges_e": {"Cs": 0.87, "La": 2.11, "In": 0.79, "Cl": -0.76}, "mean_basin_volumes_Å3": {"Cs": 39.3, "La": 21.7, "In": 33.7, "Cl": 35.2}}, "ground_state": {"method": "r²SCAN+rVV10", "program": "our DFT code", "energy_above_hull_meV_per_atom": 109, "magnetic_order": "none"}, "notes_on_the_results": {"notes": ["The remaining notes are on the crystal's structure and ground state.", "The crystal's relaxation moved far from the starting structure."]}, "run_times": {"this_property": ["Our DFT code, r²SCAN+rVV10 single point with Bader charges (10 atoms, 5×5×5 k-mesh): 46 s on 4 vCPUs (Intel Xeon)."]}}